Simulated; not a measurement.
{"step": "SiCl* → Cl* + Si*", "covered_by": "Si*, 16 in the cell, or 15.3 a nm²", "face": "δ-Ni₂Si(100)", "about": "Part of a network of reactions for the thermal atomic layer deposition of Ni2Si on itself. The slab was cut from the crystal at rev-vdW-DF2's lattice (a = 5.016, b = 3.715, c = 7.040 Å), and is 6.9 Å thick, with its lowest 44% of atoms held and Ni outermost. In rev-vdW-DF2 it had the lowest surface energy, by only 1 to 3%, of 57 endings of 9 low-index faces that aren't polar, each in its smallest cell, at chemical potentials midway between those of the film's equilibria with its two neighbouring solids. In rev-vdW-DF2's tests of this slab with Cl, CO and an adatom, a finer k-mesh than the energies' moved an energy of adsorption by up to 0.007 eV (0.5%), a wider cell (where the site was the same) by 0.009 eV (0.7%), and more held layers by 0.07 eV (5.0%), where the percentages are of those energies' mean size. The film is taken to be this form of the crystal, though it may grow in another, or be amorphous.", "method": "Plane-wave PAW DFT in our DFT code. rev-vdW-DF2 made the structures and vibrations, from starts that learned potentials proposed, and r²SCAN+rVV10, optB88-vdW and RPBE are single points on those structures. optB88-vdW is close kin to rev-vdW-DF2, so their agreement shows little. RPBE has no dispersion, so it binds large fragments too weakly, to the slab and to each other. A star marks what is adsorbed. Energies are electronic, with no zero-point energy unless they say so. PET-MAD ran with D3 dispersion. The slab is Ni48Si24, with its lowest 32 atoms held, in a cell of 1.05 nm² by 25 Å, with a dipole correction. Its k-mesh is 2×2 shifted for structures and 3×3 for energies, which are extrapolated from a Gaussian smearing of 0.2 eV. Each energy had a search for lower electronic states. rev-vdW-DF2's also tested for a magnet, and the other methods have spin only where it found one. In a bond or a structure the slab's atoms are marked (s) and the layer's (l), and z is from the slab's highest atom under the layer alone. Atoms count as bonded within 1.22 times the sum of their covalent radii plus 0.1 Å, and hollows of different stacking aren't told apart. Wavenumbers are with the slab held still, so by the reduced mass the stretch of a bond to one of its atoms is too low, by up to about half where that atom is much the lighter. The layer is held still too, so the stretch of a heavy atom's bond to one of its light atoms can be several times too low. The layer serves as the surface. Its atoms stay near their places in the lowest arrangement found in which all touch the slab, and none of the slab's moves by over about 1.8 Å. Each energy is taken against that layer alone. Whatever the equation names is added to the whole layer. Whether such a layer would form, or last at a process's temperature, isn't tested here. Each reactant and product is at its lowest found, in a cell of its own with the whole layer.", "the_layer_alone_in_rev-vdW-DF2": {"copies_by_their_bonds": {"Si to 3 Ni and 2 Si": 5, "Si to 1 Ni": 4, "Si to 2 Ni": 3, "Si to 2 Ni and 1 Si": 2, "Si to 3 Ni and 3 Si": 1, "Si to 3 Ni": 1}, "contacts_of_bonding_length_between_copies": {"Si–Si": 23}}, "search": "The learned potential PET-MAD began 18 scans and 40 guesses with the bonds half made, and refined the lowest. DFT tried 3 of its lowest paths, and a lower one may exist. Moves between sites are taken to be faster than the step.", "known_errors": ["Against 15 barriers of small molecules on Ru, Rh, Ir and NiAl, derived from measurements (three are those of functionals that match molecular beams, one of them RPBE), the mean absolute error was 0.41 eV (46% of the mean size) in rev-vdW-DF2, 0.50 (55%) in r²SCAN+rVV10, 0.35 (39%) in optB88-vdW and 0.16 (18%) in RPBE. On average rev-vdW-DF2 put the 7 from the gas 0.56 eV (77%) too low, the 5 splittings on the surface 0.29 eV (31%) too low and the 3 recombinations 0.28 eV (22%) too high. In rev-vdW-DF2, 29 differences between them of over 0.2 eV (0.87 on average) were 58% off, and 86% had the right sign. So rev-vdW-DF2 missed our pass mark (0.2 eV and 25%, with differences under 50% off and 85% right in sign). RPBE met it. Trends between faces are barely tested. No measured case had a halogen, a precursor or a large ligand, or was on Mo or a silicide.", "That check is of clean faces. Among spectators only two values were checked, water's binding among O on Ru and CO's barrier to burning among O on Rh (with 0.44 of a layer, against the measured 0.5), and the mean absolute error was 0.18 eV (20% of the mean size) in rev-vdW-DF2, 0.33 (37%) in r²SCAN+rVV10, 0.18 (21%) in optB88-vdW and 0.27 (30%) in RPBE. These are too few for a pass.", "A lower arrangement may exist. A fragment that is no step's reactant has seldom had such a start.", "Of 161 random states and tops on covered faces, a search twice as long from another seed found one lower by over 0.1 eV for 29 (18%), by 1.12 eV at most, and only a higher one for 25. It found one for 1 of the 2 that had none.", "In 14 random cases with no spin in the narrower cells, VASP's r²SCAN+rVV10 gave the saddles' heights over their two ends within 0.008 eV of this program's on average (1.0% of their mean size), and 0.04 eV at worst."], "outcome": "The top is a saddle that was converged on DFT's forces, with a negative curvature along its mode. DFT relaxations from its two sides gave the structures before and after it. Those could stop at 0.05 eV/Å, so either may be a shelf and no true minimum.", "top_above_the_reactants_eV": {"covered": {"rev-vdW-DF2": 0.83, "r²SCAN+rVV10": 1.05, "optB88-vdW": 0.93, "RPBE": 0.93, "range": "0.22 eV, 24% of their mean size (0.22 eV without RPBE)"}, "clean": {"rev-vdW-DF2": 0.32, "r²SCAN+rVV10": 0.32, "optB88-vdW": 0.35, "RPBE": 0.52}}, "top_above_the_products_eV": {"covered": {"rev-vdW-DF2": 0.86, "r²SCAN+rVV10": 1.2, "optB88-vdW": 0.93, "RPBE": 1.02, "range": "0.34 eV, 34% of their mean size (0.34 eV without RPBE)"}, "clean": {"rev-vdW-DF2": 0.54, "r²SCAN+rVV10": 0.58, "optB88-vdW": 0.53, "RPBE": 0.49}}, "reaction_energy_eV": {"covered": {"rev-vdW-DF2": -0.03, "r²SCAN+rVV10": -0.15, "optB88-vdW": -0.01, "RPBE": -0.09, "range": "0.14 eV, of values near zero (0.14 eV without RPBE)", "signs": "too near zero to tell"}, "clean": {"rev-vdW-DF2": -0.21, "r²SCAN+rVV10": -0.26, "optB88-vdW": -0.17, "RPBE": 0.03}}, "rise_of_the_top_from_the_clean_face_eV": {"rev-vdW-DF2": 1.15, "r²SCAN+rVV10": 1.45, "optB88-vdW": 1.12, "RPBE": 1.34, "range": "0.33 eV, 26% of their mean size (0.33 eV without RPBE)", "signs": "agree"}, "rates": {"about": "By transition-state theory, at kT/h over the highest in free energy of the top and the two sides, with no tunnelling, diffusion or count of equivalent paths. Where two fragments meet, a constant is per site, and is to be multiplied by both coverages. The adsorbate's atoms vibrate harmonically on a rigid slab, with imaginary modes and those under 50 cm⁻¹ raised to that, which understates the entropy of what is loosely bound. They leave out the layer's own vibrations and the entropy of its arrangements.", "°C": [200, 300, 400], "forward": {"rev-vdW-DF2_zero_point_change_to_the_top_eV": -0.04, "rev-vdW-DF2_prefactor_over_the_top_at_300_°C_per_s": "8.8e+12", "log10_rate_constant_per_s": {"rev-vdW-DF2": [4.5, 6.0, 7.1], "r²SCAN+rVV10": [2.1, 4.0, 5.4], "optB88-vdW": [3.4, 5.1, 6.3], "RPBE": [3.4, 5.1, 6.3], "range": [2.4, 2.0, 1.7], "range_without_RPBE": [2.4, 2.0, 1.7]}}, "backward": {"rev-vdW-DF2_zero_point_change_to_the_top_eV": -0.02, "rev-vdW-DF2_prefactor_over_the_top_at_300_°C_per_s": "9.6e+12", "log10_rate_constant_per_s": {"rev-vdW-DF2": [4.0, 5.6, 6.7], "r²SCAN+rVV10": [0.4, 2.6, 4.2], "optB88-vdW": [3.3, 5.0, 6.2], "RPBE": [2.4, 4.3, 5.6], "range": [3.6, 3.0, 2.5], "range_without_RPBE": [3.6, 3.0, 2.5]}}}, "in_rev-vdW-DF2": {"apart": {"SiCl*": "Si to 3 Si", "Cl*": "Cl to 1 Si", "Si*": "Si to 4 Si"}, "along_the_path": {"before": {"eV_against_the_top_on_the_structures_mesh": -0.23, "parting_Si1–Cl2_Å": 2.12, "bonded": "Si to 3 Si"}, "top": {"eV_against_the_top_on_the_structures_mesh": 0.0, "parting_Si1–Cl2_Å": 2.51, "bonded": "Si to 2 Si; Cl to 1 Si"}, "after": {"eV_against_the_top_on_the_structures_mesh": -0.63, "parting_Si1–Cl2_Å": 3.99, "bonded": "Si to 1 Ni and 3 Si; Cl to 1 Si"}}, "at_the_top": {"bonds_to_the_slab_Å": {"Si1–Si(l)": [2.38, 2.44], "Cl2–Si(l)": [2.4]}, "own_bonds_Å": {"Si1–Cl2": 2.51}, "bader_charge_e": -0.23, "bader_charges_e": {"Si1": 0.41, "Cl2": -0.64}, "work_function_eV": {"the_layer_alone": 4.84, "with_it": 4.97}, "wavenumbers_cm-1": "72i 66 99 209 216 266", "structure_Å": "Si1 0.00 0.00 2.54; Cl2 -1.98 1.19 3.53; Si(l) -0.81 0.90 0.42; Si(l) -1.48 -1.68 1.75; Si(l) -3.14 0.05 1.77"}}, "notes": ["The equation's Si* is a further atom on the whole layer, which is often bound more weakly than the layer's own, and its coverage isn't the layer's.", "On the clean face, the saddle's mode hardly changes the reacting Si–Cl distance, so it's mainly another motion, such as a turn, a slide or an approach to the slab."], "notes_on_the_results": {"doubts": ["SiCl* moves an atom of the slab or the layer by 0.84 Å, so it doesn't simply lie on the face as that was cut.", "Si* on the clean face moves an atom of the slab by 0.76 Å, so it doesn't simply lie on the face as that was cut."]}, "run_times": ["a search for a fragment's layers with the learned potential PET-MAD (97 atoms): 3,870 s on 16 vCPUs (AMD EPYC).", "anneals by molecular dynamics, and relaxations with a learned potential, and not DFT (88 atoms): 92 s on one shared H100.", "relaxations with a learned potential, and not DFT (88 atoms): 1 s on one shared H100.", "rev-vdW-DF2 relaxation of a slab in our DFT code, 5 runs (88 atoms): 44 to 169 s each on 16 vCPUs (AMD EPYC, Intel Xeon).", "rev-vdW-DF2 single point on a slab in our DFT code, with a search for lower electronic states, 4 runs (88 to 90 atoms): 24 to 1,283 s each on 16 vCPUs (AMD EPYC, Intel Xeon).", "a search for a fragment's poses with the learned potential PET-MAD (90 atoms): 194 s on 16 vCPUs (AMD EPYC).", "a search for a step's saddles with the learned potential PET-MAD (90 atoms): 2,063 s on 16 vCPUs (Intel Xeon).", "rev-vdW-DF2 search for a saddle and its ends in our DFT code, with the learned potential PET-MAD choosing the steps (90 atoms): 1,284 s on 16 vCPUs (Intel Xeon).", "r²SCAN+rVV10 single point on a slab in our DFT code, with a search for lower electronic states, 2 runs (88 to 90 atoms): 180 to 194 s each on 16 vCPUs (AMD EPYC, Intel Xeon).", "optB88-vdW single point on a slab in our DFT code, with a search for lower electronic states, 2 runs (88 to 90 atoms): 46 to 228 s each on 16 vCPUs (AMD EPYC, Intel Xeon).", "RPBE single point on a slab in our DFT code, with a search for lower electronic states, 2 runs (88 to 90 atoms): 40 to 42 s each on 16 vCPUs (AMD EPYC).", "rev-vdW-DF2 force constants of an adsorbate by finite differences in our DFT code (90 atoms): 304 s on 16 vCPUs (Intel Xeon)."]}